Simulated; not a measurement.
{"formula": "InPoI", "space_group": "P2_1/c", "property": "orbital make-up of the electronic states", "method": {"name": "r²SCAN+rVV10, with Löwdin's projections of the states", "program": "our DFT code", "known_error": "In our tests on 61 crystals, our DFT code and VASP agreed within 0.05 eV on a centre and 1 point on a share nine times in ten, but another choice of orbitals often changes a share by 10 to 60% of itself, and typically moves a centre by 0.1 eV, or by 0.3 for an early metal's d and 0.7 for a metal's p."}, "notes": ["Our DFT code projects the states on free atoms' orbitals, made orthogonal by Löwdin's method, and our own script averages over energy, so counts and shares are approximate.", "A shell's centre is the mean energy of the middle 80% of its filled states, over all its element's atoms, and its marks are the means around their 10% and 90% points. Its count includes its share of the bonds, so a formally empty shell has one too.", "Energies are from the valence-band top, and states are counted down to −17 eV. A shell may have gaps between its marks, so its centre is a mean and needn't be a level. Weight in a distant band can pull a mark far out, and the centre too.", "The shares of the highest filled and the lowest empty state are means over any states that are degenerate with them. Those within 0.3 eV can differ, since a flatter band nearby can outweigh that state.", "The rest of the states lies in shells that aren't named, such as most elements' outer s, or in no orbital, as between the atoms.", "These states are calculated without spin–orbit coupling, which would split I 5p, In 5p and Po 6p.", "The remaining notes are on the crystal's structure and ground state.", "Nearly all the compounds of Po from which the hull is built are copies of like elements' compounds, so a missing competing phase is likelier than usual.", "Without spin–orbit coupling, the gap in r²SCAN+rVV10 of a compound of Pb, Bi or Po can be far wider than the real one, as it is in PbTe and Bi₂Te₃.", "With spin–orbit coupling a gap in r²SCAN+rVV10 is usually too narrow, so it needn't be nearer the real one than the gap without."], "values": {"filled_shells": {"In 5s": {"electrons_per_atom": 1.2, "centre_eV": -5.09, "lower_mark_eV": -9.4, "upper_mark_eV": -3.1}, "In 5p": {"electrons_per_atom": 1.7, "centre_eV": null, "lower_mark_eV": null, "upper_mark_eV": -0.8}, "Po 6p": {"electrons_per_atom": 4.1, "centre_eV": -1.86, "lower_mark_eV": -4.7, "upper_mark_eV": -0.4}, "I 5p": {"electrons_per_atom": 5.3, "centre_eV": -1.63, "lower_mark_eV": -3.5, "upper_mark_eV": -0.5}}, "shares_within_0.3_eV_of_the_valence_band_top_percent": {"I 5p": 48, "Po 6p": 44, "In 5p": 6, "In 5s": 1, "the rest": 2}, "shares_within_0.3_eV_of_the_conduction_band_bottom_percent": {"Po 6p": 44, "In 5s": 37, "I 5p": 7, "In 5p": 5, "the rest": 7}, "shares_of_the_highest_filled_state_percent": {"Po 6p": 62, "I 5p": 29, "In 5p": 6, "the rest": 2}, "shares_of_the_lowest_empty_state_percent": {"Po 6p": 45, "In 5s": 40, "I 5p": 4, "In 5p": 1, "the rest": 10}}, "structure": {"cell": {"a": 7.982, "b": 7.851, "c": 8.632, "beta": 117.37}, "sites": [["In", "4e", 0.0259, 0.1952, 0.3858], ["Po", "4e", 0.2102, 0.6357, 0.9394], ["I", "4e", 0.3338, 0.1074, 0.097]], "relaxed_in": "r²SCAN+rVV10", "starting_structure": "a guess, made by putting other elements into another crystal's structure, with its cell estimated from like compounds, by learned potentials and a fit to DFT's volumes"}, "ground_state": {"method": "r²SCAN+rVV10", "program": "our DFT code", "energy_above_hull_meV_per_atom": 0, "magnetic_order": "none"}, "notes_on_the_results": {"notes": ["Part of In 5p lies far down, among the s bands, which pull its lower mark down to −12.3 eV, and can pull its centre too, which comes out at −3.87 eV, so neither is given as a value."]}, "run_times": {"this_property": ["Our DFT code, r²SCAN+rVV10 single point with density of states (12 atoms, 4×4×4 k-mesh, 448-point k-mesh for the density of states): 90 s on 16 vCPUs (Intel Xeon)."]}}